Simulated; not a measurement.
{"formula": "NaTlHgS2", "space_group": "C2/m", "property": "spin–orbit splittings at the band edges", "method": {"name": "r²SCAN with spin–orbit coupling", "program": "dft", "known_error": "In our tests on 11 semiconductors with no atom heavier than tellurium, r²SCAN's split-off energies were typically 5% under the measured ones (in Carrier and Wei, arXiv:cond-mat/0403409), while its gaps are usually too narrow, and its spin splittings have had only one test against measurement (Sakano et al., arXiv:1205.3005)."}, "notes": ["The bands, and so the gap, were made self-consistent with spin–orbit coupling, with no atom moved.", "The crystal has an inversion, which with time reversal keeps every level twofold, so no band's spins are split.", "Coordinates of k are in the reciprocal axes of the conventional cell.", "The remaining notes are on the crystal's structure and ground state.", "Without spin–orbit coupling, a narrow gap in r²SCAN+rVV10 of a compound of Sb, Te, Hg or Tl can be too wide as well as too narrow."], "structure": {"cell": {"a": 16.044, "b": 4.219, "c": 8.019, "beta": 103.3}, "sites": [["Na", "4i", 0.1535, 0, 0.0487], ["Tl", "4i", 0.2208, 0, 0.6414], ["Hg", "4i", 0.503, 0, 0.7106], ["S", "4i", 0.0822, 0, 0.3286], ["S", "4i", 0.3418, 0, 0.1642]], "relaxed_in": "r²SCAN+rVV10", "starting_structure": "a calculated one from the Alexandria database"}, "values": {"r²SCAN_gap_without_the_coupling_eV": 1.21, "r²SCAN_gap_with_the_coupling_eV": 1.17, "valence_top_at": "near k = (0.04, 0.15, −0.04)", "conduction_bottom_at": "near k = (0.52, 0, −0.03)", "valence_spin_splitting_meV": 0, "valence_spin_splitting_coefficient_α_eV_Å": 0, "conduction_spin_splitting_meV": 0, "conduction_spin_splitting_coefficient_α_eV_Å": 0}, "ground_state": {"method": "r²SCAN+rVV10", "program": "dft", "energy_above_hull_meV_per_atom": 67, "magnetic_order": "none"}, "notes_on_the_results": {"notes": ["Without the coupling, neither edge is a threefold level that lies clear of the other bands, so no split-off energy is given."]}, "run_times": {"this_property": ["r²SCAN single point, 2 runs (10 atoms): 6 s (36 k-points) and 14 s (160 k-points) on 4 vCPUs (Intel Xeon).", "r²SCAN single point with band energies (10 atoms, 36 k-points, bands at 85 k-points): 7 s on 16 vCPUs (Intel Xeon).", "r²SCAN single point with band energies, 2 runs (10 atoms, 36 k-points): 9 s (bands at 26 k-points) and 10 s (bands at 20 k-points) on 4 vCPUs (Intel Xeon).", "r²SCAN+SOC single point with band energies (10 atoms, 36 k-points, with a search for the band edges over many further k-points): 10 s on 16 vCPUs (Intel Xeon).", "Together these used 7.1 vCPU-minutes."]}}